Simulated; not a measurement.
{"step": "COOH* → CO2* + H*", "face": "Rh(100)", "about": "Part of a network of reactions for the thermal atomic layer deposition of Rh on itself. The slab was cut from the crystal at rev-vdW-DF2's lattice (a = 3.811 Å), and is 7.6 Å thick, with its lowest 60% of atoms held. In rev-vdW-DF2 its surface energy is 14% above that of the lowest face that was tried, (111). In rev-vdW-DF2's tests of this slab with Cl, CO and an adatom, a finer k-mesh than the energies' moved an energy of adsorption by up to 0.01 eV (0.6%), a wider cell (where the site was the same) by 0.007 eV (0.4%), and more held layers by 0.02 eV (1.1%), where the percentages are of those energies' mean size.", "method": "Plane-wave PAW DFT in our DFT code. rev-vdW-DF2 made the structures and vibrations, from starts that learned potentials proposed, and r²SCAN+rVV10, optB88-vdW and RPBE are single points on those structures. optB88-vdW is close kin to rev-vdW-DF2, so their agreement shows little, and RPBE has no dispersion, so it binds large fragments too weakly. A star marks what is adsorbed. Each fragment is alone in its cell on a clean face, where a film that grows is crowded and rough. Energies are electronic, with no zero-point energy unless they say so. The slab is Rh80, with its lowest 48 atoms held, in a cell of 1.16 nm² by 25 Å, with a dipole correction. Its k-mesh is 2×2 shifted for structures and 3×3 for energies, which are extrapolated from a Gaussian smearing of 0.2 eV. Each energy had a search for lower electronic states. rev-vdW-DF2's also tested for a magnet, and the other methods have spin only where it found one. Wavenumbers are with the slab held still, so by the reduced mass the stretch of a bond to one of its atoms is too low, by up to about half where that atom is much the lighter. Reactants and products are each at their lowest found, and apart, from runs that aren't among those timed here. Atoms count as bonded within 1.22 times the sum of their covalent radii plus 0.1 Å, and hollows of different stacking aren't told apart.", "search": "The learned potential PET-MAD began 18 scans and 40 guesses with the bonds half made, and refined the lowest, which it also tried at 24 other places. Another learned potential climbed from 32 copies of the lowest tops. DFT tried 4 of the lowest paths, and a lower one may exist. Moves between sites and conformers are taken to be faster than the step. One calculator jumped between all these structures, which is the likely cause of any warning on its trajectory's energy.", "known_errors": ["Against 15 barriers of small molecules on Ru, Rh, Ir and NiAl, derived from measurements (three are those of functionals that match molecular beams, one of them RPBE), the mean absolute error was 0.41 eV (46% of the mean size) in rev-vdW-DF2, 0.50 (55%) in r²SCAN+rVV10, 0.35 (39%) in optB88-vdW and 0.16 (18%) in RPBE. On average rev-vdW-DF2 put the 7 from the gas 0.56 eV (77%) too low, the 5 splittings on the surface 0.29 eV (31%) too low and the 3 recombinations 0.28 eV (22%) too high. In rev-vdW-DF2, 29 differences between them of over 0.2 eV (0.87 on average) were 58% off, and 86% had the right sign. So rev-vdW-DF2 missed our pass mark (0.2 eV and 25%, with differences under 50% off and 85% right in sign). RPBE met it. Trends between faces are barely tested. No measured case had a halogen, a precursor or a large ligand, or was on Mo or a silicide.", "A random 162 steps were searched again on PET-MAD alone, about three times as hard and from another seed. In rev-vdW-DF2 its top was over 0.1 eV lower (about 14% of a typical barrier) in 24, and that much higher in 11. Only 10 of the lower ones were converged saddles that lead to the products, and those were at most 0.5 eV lower.", "As a test of the program alone, VASP made r²SCAN+rVV10 single points on the same structures for 1099 steps of smaller fragments without spin. Its barriers differed from our DFT code's by a mean 0.004 eV (0.6% of their mean size), and by at most 0.03."], "outcome": "The top is a saddle that was converged on DFT's forces, with a negative curvature along its mode. DFT relaxations from its two sides gave the structures before and after it. Those could stop at 0.05 eV/Å, so either may be a shelf and no true minimum.", "top_above_the_reactants_eV": {"rev-vdW-DF2": 1.04, "r²SCAN+rVV10": 1.17, "optB88-vdW": 1.02, "RPBE": 0.91, "range": "0.26 eV, 25% of their mean size (0.15 eV without RPBE)"}, "reaction_energy_eV": {"rev-vdW-DF2": 0.1, "r²SCAN+rVV10": 0.01, "optB88-vdW": 0.09, "RPBE": 0.18, "range": "0.17 eV, of values near zero (0.09 eV without RPBE)", "signs": "too near zero to tell"}, "rates": {"about": "By transition-state theory, at kT/h over the highest in free energy of the top and the two sides, with no tunnelling, diffusion or count of equivalent paths. Where two fragments meet, a constant is per site, and is to be multiplied by both coverages. The adsorbate's atoms vibrate harmonically on a rigid slab, with imaginary modes and those under 50 cm⁻¹ raised to that, which understates the entropy of what is loosely bound.", "°C": [200, 300, 400], "forward": {"rev-vdW-DF2_zero_point_change_to_the_top_eV": -0.2, "rev-vdW-DF2_prefactor_over_the_top_at_300_°C_per_s": "3.6e+13", "log10_rate_constant_per_s": {"rev-vdW-DF2": [4.5, 6.1, 7.3], "r²SCAN+rVV10": [3.1, 5.0, 6.3], "optB88-vdW": [4.7, 6.3, 7.5], "RPBE": [5.9, 7.3, 8.3], "range": [2.8, 2.3, 2.0], "range_without_RPBE": [1.6, 1.3, 1.2]}}, "backward": {"rev-vdW-DF2_zero_point_change_to_the_top_eV": -0.05, "rev-vdW-DF2_prefactor_over_the_top_at_300_°C_per_s": "3.1e+13", "log10_rate_constant_per_s": {"rev-vdW-DF2": [3.9, 5.6, 6.8], "r²SCAN+rVV10": [1.5, 3.7, 5.2], "optB88-vdW": [4.0, 5.7, 6.9], "RPBE": [6.1, 7.4, 8.4], "range": [4.6, 3.7, 3.2], "range_without_RPBE": [2.5, 2.0, 1.7]}}}, "in_rev-vdW-DF2": {"apart": {"COOH*": "O to 2 Rh; C to 2 Rh", "H*": "H to 2 Rh", "CO2*": "O to 2 Rh; C to 2 Rh; O to 1 Rh"}, "along_the_path": {"before": {"eV_against_the_top_on_the_structures_mesh": -0.92, "parting_O3–H4_Å": 0.98, "bonded": "O to 1 Rh; C to 1 Rh"}, "top": {"eV_against_the_top_on_the_structures_mesh": 0.0, "parting_O3–H4_Å": 1.43, "bonded": "O to 1 Rh; C to 1 Rh; H to 1 Rh"}, "after": {"eV_against_the_top_on_the_structures_mesh": -0.66, "parting_O3–H4_Å": 2.45, "bonded": "O to 1 Rh; C to 1 Rh; H to 2 Rh"}}, "at_the_top": {"bonds_to_the_slab_Å": {"O1–Rh(s)": [2.23], "C2–Rh(s)": [1.97], "H4–Rh(s)": [1.86]}, "own_bonds_Å": {"O1–C2": 1.25, "C2–O3": 1.27}, "bader_charge_e": -0.34, "bader_charges_e": {"O1": -1.05, "C2": 1.5, "O3": -1.01, "H4": 0.22}, "work_function_eV": {"clean": 5.37, "with_it": 5.77}, "d_band_centre_of_the_bonded_atoms_when_clean_eV": -1.7, "largest_move_of_a_slab_atom_Å": 0.12, "wavenumbers_cm-1": "1341i 48 127 136 306 346 481 671 716 837 1179 1552", "structure_Å": "O1 0.00 0.00 2.13; C2 0.00 -1.22 1.85; O3 0.00 -2.26 2.59; H4 0.00 -3.25 1.57; Rh(s) 0.00 0.97 0.12; Rh(s) 0.00 -1.70 -0.06; Rh(s) 0.00 -4.34 0.07"}}, "run_times": ["a search for a fragment's poses with the learned potential PET-MAD (84 atoms): 528 s on 16 vCPUs (AMD EPYC).", "a search for a step's saddles with the learned potential PET-MAD (84 atoms): 1,254 s on 16 vCPUs (Intel Xeon).", "rev-vdW-DF2 search for a saddle and its ends in our DFT code, with the learned potential PET-MAD choosing the steps, 2 runs (84 atoms): 942 to 3,012 s each on 16 vCPUs (Intel Xeon).", "rev-vdW-DF2 relaxation of a slab in our DFT code (80 atoms): 67 s on 16 vCPUs (Intel Xeon).", "rev-vdW-DF2 single point on a slab in our DFT code, with a search for lower electronic states, 3 runs (80 to 84 atoms): 36 to 743 s each on 16 vCPUs (AMD EPYC, Intel Xeon).", "r²SCAN+rVV10 single point on a slab in our DFT code, with a search for lower electronic states, 2 runs (80 to 84 atoms): 157 to 382 s each on 16 vCPUs (AMD EPYC, Intel Xeon).", "optB88-vdW single point on a slab in our DFT code, with a search for lower electronic states, 2 runs (80 to 84 atoms): 100 to 129 s each on 16 vCPUs (Intel Xeon).", "RPBE single point on a slab in our DFT code, with a search for lower electronic states, 2 runs (80 to 84 atoms): 67 to 153 s each on 16 vCPUs (Intel Xeon).", "searches for saddles and their ends with a learned potential, and not DFT (84 atoms): 17 s on one shared H100.", "rev-vdW-DF2 force constants of an adsorbate by finite differences in our DFT code (84 atoms): 406 s on 16 vCPUs (AMD EPYC)."]}